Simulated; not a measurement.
{"formula": "Cs2ZnSn3Se8", "space_group": "P2_12_12_1", "property": "the band gap in LAK, TASK, mTASK or HLE17, semilocal stand-ins for a hybrid", "method": {"name": "a meta-GGA made for gaps, starting from the crystal as relaxed in r²SCAN+rVV10", "program": "VASP 6.6.1", "settings": {"functional": "HLE17"}, "run_in": "HLE17", "in_general": "Each meta-GGA is self-consistent on the ground state's structure and magnetic order, without spin–orbit coupling. Against measured gaps, our mean signed errors for s–p semiconductors and for insulators over 4.5 eV were: TASK +0.1 and −0.5 eV, mTASK +0.4 and +0.5, LAK −0.2 and −2.4, HLE17 −0.3 and −1.7, and r²SCAN −0.6 and −2.5. All were low for oxides with empty d shells, and TASK averaged −0.7 in oxides and fluorides. VASP gives the levels, and our own scripts find the band edges. Any check in GPAW calls Libxc through a wrapper of our own for LAK and HLE17, and makes some of its PAW files afresh.", "caveats": ["HLE17's authors scaled its exchange and correlation empirically, partly to match semiconductors' measured band gaps, and this crystal may have been among those used."]}, "structure": {"cell": {"a": 7.833, "b": 12.569, "c": 18.417}, "sites": [["Cs", "4a", 0.2215, 0.1821, 0.1565], ["Cs", "4a", 0.2492, 0.1228, 0.5523], ["Zn", "4a", 0.0129, 1.0004, 0.3454], ["Sn", "4a", 0.002, 0.4875, 0.651], ["Sn", "4a", 0.224, 0.429, 0.9853], ["Sn", "4a", 0.2419, 0.4444, 0.3201], ["Se", "4a", 0.0085, 0.121, 0.9564], ["Se", "4a", 0.012, 0.1213, 0.7421], ["Se", "4a", 0.0341, 0.8904, 0.2342], ["Se", "4a", 0.0405, 0.8777, 0.4496], ["Se", "4a", 0.232, 0.622, 0.1564], ["Se", "4a", 0.2292, 0.3577, 0.8545], ["Se", "4a", 0.2397, 0.6273, 0.9516], ["Se", "4a", 0.2469, 0.1319, 0.3507]], "relaxed_in": "r²SCAN+rVV10", "starting_structure": "a measured one from the Crystallography Open Database"}, "values": {"band_gap_in_HLE17_in_eV": 1.51, "excess_of_the_least_direct_gap_over_the_band_gap_in_HLE17_in_eV": 0}, "notes_on_the_results": {"notes": ["Band gap in HLE17, by VASP, on the structure that r²SCAN+rVV10 gave: 1.51 eV, direct, at Γ.", "Band gap in r²SCAN+rVV10 itself, by our DFT code in the ground state: 1.51 eV, direct, at Γ."]}, "run_times": {"this_calculation": ["VASP, HLE17 ground state and band-edge search (56 atoms, 6 k-points): 75 min on 60 vCPUs (AMD EPYC)."]}}